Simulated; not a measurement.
{"formula": "Li4InTcO6", "space_group": "C2", "property": "band gap", "method": {"name": "HSE06, without phonons or spin–orbit coupling", "program": "dft", "known_error": "In our one test on a magnet of a 4d or 5d metal HSE06's gap was about 2 eV wider than the measured one, and in 44 magnetic insulators of 3d metals it missed by 0.7 eV on average."}, "notes": ["The least direct gap is taken within one spin.", "HSE06's band edges were sought on its k-mesh, at points where the ground state's bands lie at or near their edges, and where its own levels pointed to a narrower gap. So a place that symmetry doesn't fix is usually taken from those bands, and is only rough.", "HSE06 with spin–orbit coupling isn't set up here for magnets.", "Spin–orbit coupling, which is left out, may change this gap.", "Coordinates of k are in the reciprocal axes of the conventional cell.", "The remaining notes are on the crystal's structure and ground state.", "r²SCAN can choose the wrong magnetic order, or give one to a crystal that really has none."], "caution": "Some of these results are doubtful; see the notes after them.", "structure": {"cell": {"a": 5.256, "b": 9.165, "c": 5.14, "beta": 109.64}, "sites": [["Li", "2a", 0, 0, 0], ["Li", "2a", 0, 0.3129, 0], ["Li", "2a", 0, 0.6414, 0], ["Li", "2b", 0, 0.1584, 0.5], ["In", "2b", 0, 0.8206, 0.5], ["Tc", "2b", 0, 0.4895, 0.5], ["O", "4c", 0.2296, 0.49, 0.2717], ["O", "4c", 0.2324, 0.3378, 0.7377], ["O", "4c", 0.2308, 0.6444, 0.7421]], "relaxed_in": "r²SCAN", "starting_structure": "a calculated one from the Open Quantum Materials Database"}, "values": {"band_gap_eV": 1.53, "gap_type": "indirect", "valence_top_at": "zone-boundary point k = (0.5, 0.5, 0)", "conduction_bottom_at": "zone-boundary point k = (0, 0, 0.5)", "least_direct_gap_eV": 1.58, "least_direct_gap_at": "near k = (0.2, 0.65, 0.28)", "band_gap_with_spin_orbit_eV": null}, "ground_state": {"method": "r²SCAN", "program": "dft", "energy_above_hull_meV_per_atom": 59, "band_gap_eV": 0.18, "magnetic_order": "ferromagnetic"}, "notes_on_the_results": {"notes": ["Both edges belong to the majority spin.", "HSE06 can hold up moments and open a false gap in a compound of a 4d or 5d metal that is really a metal, as many ruthenates and molybdates are.", "The remaining notes are on the crystal's structure and ground state.", "A distortion to a lower symmetry strains the crystal by up to 0.4% and shifts atoms by up to 0.06 Å, which is averaged out in the structure that is given."]}, "run_times": {"this_property": ["HSE06 single point with band energies (12 atoms, 4×4×4 k-mesh, bands at 6 k-points, spin-polarised): 66 s on 16 vCPUs (Intel Xeon)."]}}